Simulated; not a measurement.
{"formula": "InP", "space_group": "F-43m", "property": "a dopant's or impurity's charge states, levels and formation energy", "of": {"defect": "Pt on In's site"}, "series": ["Guests on In's site in InP (F-43m)", "Pt on In's site in different crystals"], "results": {"r²SCAN+rVV10": {"method": {"name": "r²SCAN+rVV10 supercell at one k-point, searched from several starting structures in PBEsol, corrected for its size, and set against HSE06's band edges, with the energies of the states that are stable or nearly so from a larger supercell of 128 atoms at four k-points", "program": "VASP 6.6.1 for the supercells and the alignment of the band edges, and our DFT code for the host's permittivities, gap in HSE06 and competing phases, with our own scripts for the search, the relaxations and the size correction", "known_error": "As it's run here, against 33 measured levels of 4d and 5d metals on a site (21 in Si or Ge), this method was 0.18 eV off on average, or 14% of the gap (35% at worst), and mostly too high, where guessing mid-gap is 26% off. Any that it didn't find in the gap (5) count as at its edge. That passed our mark. The tests of the method as it's run here weren't blind: the calculation, and our rules for which values count, were refined after results on those cases had been seen, though nothing was fitted to them. Formation energies were checked only for 8 interstitial 3d metals in Si, and were 0.43 eV (16%) from measured ones on average, and mostly too low.", "formation_energies": "They are VASP's, all raised by 0.05 eV, which is our DFT code's difference from it on single points at a charge of 0, each with its own elements. That is because VASP's PAW files here are lighter."}, "values": {"host_band_gap_in_HSE06_eV": 1.42, "stable_charges": [1, 0, -1, -2], "further_charges_may_be_stable": true, "transition_levels": [{"charges": "+1/0", "above_valence_band_eV": 0.46, "below_conduction_band_eV": 0.96}, {"charges": "0/-1", "above_valence_band_eV": 0.87, "below_conduction_band_eV": 0.54}, {"charges": "-1/-2", "above_valence_band_eV": 1.34, "below_conduction_band_eV": 0.08}], "formation_energy_with_fermi_level_at_valence_band_top_eV": {"+1": 2.58, "0": 3.04, "-1": 3.91, "-2": 5.25, "-3": 7.21}, "formation_energy_with_fermi_level_in_mid_gap_eV": 3.04, "growth_for_these_energies": {"favours_the_defect": "most", "chemical_potentials_from_elements_at_0_K_eV": {"Pt": -1.37, "In": -0.2}, "in_equilibrium_with": ["solid PtIn₂ from the Materials Project", "solid PtP₂ from the Materials Project"]}, "unpaired_electrons": {"+1": 0, "0": 1, "-1": null, "-2": 1}, "capture_of_a_carrier": {"check_of_the_relaxation_energy": {"method": "r²SCAN+rVV10 in VASP, on its own structures, corrected for each cell's size", "in_the_first_supercell_at_one_k_point_eV": 0.16, "in_128_atoms_with_four_k_points_eV": 0.11, "note": "With those four the defect's level is a partly filled band, which can hide a real Jahn–Teller distortion, so that cell's value may itself be too low."}, "charge_before": -1, "captures": "hole", "zero_phonon_line_eV": 0.87, "relaxation_energy_eV": 0.16, "mean_phonon_energy_meV": 21, "huang_rhys_factor": 7.4, "classical_barrier_to_nonradiative_capture_eV": 0.82, "emission_peak_if_radiative_eV": 0.72, "emission_width_at_300_K_eV": 0.22}}, "bader_charges": {"method": "Bader's partition of r²SCAN+rVV10's density in our DFT code, on VASP's structures and spins, in units of e. They are usually much smaller than formal charges.", "by_the_cell's_charge": {"+2": {"guest": -0.23, "atom_that_it_replaces": 0.97, "nearest_neighbours": [{"element": "P", "count": 4, "mean_charge": -0.53, "in_the_perfect_crystal": -0.97}]}, "+1": {"guest": -0.25, "atom_that_it_replaces": 0.97, "nearest_neighbours": [{"element": "P", "count": 4, "mean_charge": -0.57, "in_the_perfect_crystal": -0.97}]}, "0": {"guest": -0.27, "atom_that_it_replaces": 0.97, "nearest_neighbours": [{"element": "P", "count": 4, "mean_charge": -0.62, "in_the_perfect_crystal": -0.97}]}, "−1": {"guest": -0.34, "atom_that_it_replaces": 0.97, "nearest_neighbours": [{"element": "P", "count": 4, "mean_charge": -0.65, "in_the_perfect_crystal": -0.97}]}, "−2": {"guest": -0.39, "atom_that_it_replaces": 0.97, "nearest_neighbours": [{"element": "P", "count": 4, "mean_charge": -0.69, "in_the_perfect_crystal": -0.97}]}}}, "second_code": {"method": "Our DFT code repeated the stable states in r²SCAN+rVV10 as single points on VASP's structures and spins, with its own PAW files and its own energies of the elements. It then searched each for a lower electronic state, with the spin free and the atoms held. The structures, the band edges, any change in a larger supercell and any hydrogen-like estimate are taken from the first calculation, so those aren't checked.", "levels_above_valence_band": {"(+1/0)": {"VASP_eV": 0.46, "dft_eV": 0.46, "difference_as_percent_of_the_gap": 0.4}, "(0/−1)": {"VASP_eV": 0.87, "dft_eV": 0.87, "difference_as_percent_of_the_gap": -0.4}, "(−1/−2)": {"VASP_eV": 1.34, "dft_eV": 1.33, "difference_as_percent_of_the_gap": -0.1}}, "formation_energy_from_the_elements_in_mid_gap": {"VASP_eV": 1.82, "dft_eV": 1.86, "difference_as_percent": 2.5}, "search_by_charge": {"+2": "It found no state more than 0.05 eV lower.", "+1": "It found no state more than 0.05 eV lower.", "0": "It found no state more than 0.05 eV lower.", "−1": "It found no state more than 0.05 eV lower.", "−2": "It found no state more than 0.05 eV lower."}}, "g0w0": {"method": "Our DFT code ran G₀W₀ from r²SCAN, without spin–orbit coupling, on the host's own cell, with a k-mesh of 4×4×4, and on the defect's closed shells, with the supercell's 54 sites and one k-point. A closed shell's quasiparticle gives the level with the atoms held, and our own code corrects that for the cell's size, taking its charge as a point. VASP's energy of the relaxation that follows is added where an electron leaves, and subtracted where one arrives. A level that takes several electrons at once is the mean of its steps. These levels weren't converged in the cell's size or checked against measurements, and a d or f level can depend strongly on the functional from which G₀W₀ starts.", "host's_gap_eV": 1.41, "levels": {"(+1/0)": {"r²SCAN+rVV10's_level_as_percent_of_HSE06's_gap": 32, "G₀W₀'s_level_above_its_valence_band_eV": 0.45, "as_percent_of_its_gap": 32, "steps": [{"from_charge": 1, "to_charge": 0, "G₀W₀'s_level_with_the_atoms_held_eV": 0.66, "r²SCAN+rVV10's_relaxation_energy_eV": 0.17, "change_in_a_larger_supercell_eV": -0.04}]}, "(0/−1)": {"r²SCAN+rVV10's_level_as_percent_of_HSE06's_gap": 62, "doubt": "Our DFT code warned of this quasiparticle, or it mixes several of r²SCAN's orbitals.", "G₀W₀'s_level_above_its_valence_band_eV": 0.95, "as_percent_of_its_gap": 68, "steps": [{"from_charge": -1, "to_charge": 0, "G₀W₀'s_level_with_the_atoms_held_eV": 0.81, "r²SCAN+rVV10's_relaxation_energy_eV": 0.16, "change_in_a_larger_supercell_eV": -0.01}]}, "(−1/−2)": {"r²SCAN+rVV10's_level_as_percent_of_HSE06's_gap": 94, "G₀W₀'s_level_above_its_valence_band_eV": 1.41, "as_percent_of_its_gap": 100, "steps": [{"from_charge": -1, "to_charge": -2, "G₀W₀'s_level_with_the_atoms_held_eV": 1.61, "r²SCAN+rVV10's_relaxation_energy_eV": 0.16, "change_in_a_larger_supercell_eV": -0.04}]}}}}, "HSE06": {"method": {"name": "HSE06 supercell at one k-point, with the atoms relaxed from where r²SCAN+rVV10 left them after a search in PBEsol, and corrected for its size, with r²SCAN+rVV10's changes of energy in a larger supercell of 128 atoms at four k-points", "program": "Our DFT code, after the semilocal runs in VASP 6.6.1, with our own scripts for the search, the relaxations and the size correction", "known_error": "As it's run here, against 33 measured levels of 4d and 5d metals on a site (21 in Si or Ge), this method was 0.12 eV off on average, or 10% of the gap (32% at worst), and mostly too high, where guessing mid-gap is 26% off. Any that it didn't find in the gap (6) count as at its edge. That passed our mark. The tests of the method as it's run here weren't blind: the calculation, and our rules for which values count, were refined after results on those cases had been seen, though nothing was fitted to them."}, "values": {"host_band_gap_eV": 1.42, "stable_charges": [1, 0, -1, -2], "transition_levels": [{"charges": "+1/0", "above_valence_band_eV": 0.38, "below_conduction_band_eV": 1.04}, {"charges": "0/-1", "above_valence_band_eV": 0.79, "below_conduction_band_eV": 0.62}, {"charges": "-1/-2", "above_valence_band_eV": 1.32, "below_conduction_band_eV": 0.1}], "capture_of_a_carrier": {"check_of_the_relaxation_energy": {"method": "r²SCAN+rVV10 in VASP, on its own structures, corrected for each cell's size", "in_the_first_supercell_at_one_k_point_eV": 0.16, "in_128_atoms_with_four_k_points_eV": 0.11, "note": "With those four the defect's level is a partly filled band, which can hide a real Jahn–Teller distortion, so that cell's value may itself be too low."}, "charge_before": -1, "captures": "hole", "zero_phonon_line_eV": 0.79, "relaxation_energy_eV": 0.18, "mean_phonon_energy_meV": 22, "huang_rhys_factor": 8.0, "classical_barrier_to_nonradiative_capture_eV": 0.52, "emission_peak_if_radiative_eV": 0.61, "emission_width_at_300_K_eV": 0.23}}}, "DD-RSH-CAM": {"method": {"name": "DD-RSH-CAM supercell at one k-point, with the atoms relaxed from where r²SCAN+rVV10 left them after a search in PBEsol, and corrected for its size, with r²SCAN+rVV10's changes of energy in a larger supercell of 128 atoms at four k-points", "program": "Our DFT code, after the semilocal runs in VASP 6.6.1, with our own scripts for the search, the relaxations and the size correction", "known_error": "As it's run here, against 31 measured levels of 4d and 5d metals on a site (21 in Si or Ge), this method was 0.17 eV off on average, or 13% of the gap (32% at worst), and mostly too high, where guessing mid-gap is 25% off. Any that it didn't find in the gap (6) count as at its edge. That passed our mark. It gave no value for 2 more. The tests of the method as it's run here weren't blind: the calculation, and our rules for which values count, were refined after results on those cases had been seen, though nothing was fitted to them."}, "values": {"host_band_gap_eV": 1.45, "stable_charges": [1, 0, -1, -2], "transition_levels": [{"charges": "+1/0", "above_valence_band_eV": 0.43, "below_conduction_band_eV": 1.02}, {"charges": "0/-1", "above_valence_band_eV": 0.84, "below_conduction_band_eV": 0.61}, {"charges": "-1/-2", "above_valence_band_eV": 1.36, "below_conduction_band_eV": 0.09}]}}}, "formation_energy_from_the_elements_in_mid_gap": {"about": "The guest comes from its element at 0 K, and any atom that it replaces returns to its own, so no compound limits their chemical potentials. The Fermi level is in the middle of HSE06's gap, and each method has its own lowest charge there. The elements have r²SCAN's structures and magnetic orders in each method, but for weak moments and moves worth under 0.05 eV, and any change that r²SCAN found in a larger supercell is added in each. Unless it's noted otherwise, the r²SCAN and rev-vdW-DF2 values are VASP's, shifted by our DFT code's difference from it on single points in r²SCAN. The HSE06 value comes from the same code and supercells as its levels, with no dispersion forces. The rev-vdW-DF2 value comes from single points in VASP on r²SCAN's structures and spins, at each charge within 0.5 eV of the lowest in r²SCAN. HSE06's and rev-vdW-DF2's formation energies haven't been checked against measurements. HSE06's value rests on elemental Pt, and a hybrid is poorly suited to a metal with partly filled d bands.", "r²SCAN+rVV10": {"program": "VASP, shifted towards our DFT code", "charge": 0, "energy_eV": 1.86}, "HSE06": {"program": "our DFT code", "charge": 0, "energy_eV": 1.78, "by_charge_with_fermi_level_at_valence_band_top_eV": {"+1": 1.41, "0": 1.78, "−1": 2.58, "−2": 3.9}}, "rev-vdW-DF2": {"program": "VASP, shifted towards our DFT code", "charge": 0, "energy_eV": 1.38}, "agreement": {"on_the_sign": "they agree", "spread_eV": 0.48, "spread_as_percent_of_the_mean_size": 29}}, "explaining_quantities": {"about": "These are for the first supercell, and the charges that came out stable, except those whose energy is only an estimate. Each functional relaxes from the last one's structure, and stops once it's predicted to gain under 8 meV more (16 in r²SCAN, after its first step), so distances may be a few hundredths of an Å off its own minimum, or still the last one's. One k-point can split bonds that should be equal, by as much as 6% for a soft centre in a narrow gap, and so a splitting of that size doesn't show a real distortion. A guest's move off its site may be false too. Orbitals are Kohn–Sham ones at the supercell's one k-point, which misses the band edges, and count from that functional's own valence-band top with no correction for the cell's charge, so they aren't transition levels. The nearest atoms needn't all be bonded.", "host_band_edges_on_r²SCAN+rVV10's_structure_with_the_mean_potentials_aligned": {"r²SCAN+rVV10": {"valence_band_top_eV": 0.0, "conduction_band_bottom_eV": 1.06}, "HSE06": {"valence_band_top_eV": -0.24, "conduction_band_bottom_eV": 1.18}}, "host_static_permittivity_in_r²SCAN_principal_values": [12.5, 12.5, 12.5], "r²SCAN+rVV10": {"moments_and_shares": "within VASP's atomic spheres", "nearest_atoms_of_the_replaced_atom_Å": {"P": [2.54, 2.55, 2.55, 2.55]}, "by_charge": {"+2": {"is_settled": false, "nearest_atoms_Å": {"P": [2.32, 2.33, 2.33, 2.33]}, "guest_off_its_site_Å": 0.0, "largest_move_of_a_host_atom_Å": 0.24, "the_cell's_moment_μB": 1, "moment_on_the_guest_μB": 0.25, "highest_filled_orbital": {"eV": -0.3, "percent_on_the_guest": 21}, "lowest_empty_orbital": {"eV": 0.03, "percent_on_the_guest": 37}}, "+1": {"nearest_atoms_Å": {"P": [2.31, 2.32, 2.35, 2.35]}, "guest_off_its_site_Å": 0.14, "largest_move_of_a_host_atom_Å": 0.29, "the_cell's_moment_μB": 0, "highest_filled_orbital": {"eV": -0.2, "percent_on_the_guest": 32}, "lowest_empty_orbital": {"eV": 0.47, "percent_on_the_guest": 39}}, "0": {"nearest_atoms_Å": {"P": [2.34, 2.34, 2.34, 2.34]}, "guest_off_its_site_Å": 0.1, "largest_move_of_a_host_atom_Å": 0.27, "the_cell's_moment_μB": 1, "moment_on_the_guest_μB": 0.3, "highest_filled_orbital": {"eV": 0.29, "percent_on_the_guest": 38}, "lowest_empty_orbital": {"eV": 0.63, "percent_on_the_guest": 36}}, "-1": {"is_settled": false, "nearest_atoms_Å": {"P": [2.32, 2.32, 2.35, 2.35]}, "guest_off_its_site_Å": 0.03, "largest_move_of_a_host_atom_Å": 0.3, "the_cell's_moment_μB": 0, "highest_filled_orbital": {"eV": 0.48, "percent_on_the_guest": 42}, "lowest_empty_orbital": {"eV": 0.9, "percent_on_the_guest": 41}}, "-2": {"nearest_atoms_Å": {"P": [2.33, 2.34, 2.34, 2.34]}, "guest_off_its_site_Å": 0.02, "largest_move_of_a_host_atom_Å": 0.24, "the_cell's_moment_μB": 1, "moment_on_the_guest_μB": 0.32, "highest_filled_orbital": {"eV": 0.79, "percent_on_the_guest": 40}, "lowest_empty_orbital": {"eV": 1.29, "percent_on_the_guest": 47}}}}, "HSE06": {"moments_and_shares": "Hirshfeld's and Voronoi's, in our DFT code", "nearest_atoms_of_the_replaced_atom_Å": {"P": [2.54, 2.55, 2.55, 2.55]}, "by_charge": {"+1": {"nearest_atoms_Å": {"P": [2.32, 2.33, 2.35, 2.35]}, "guest_off_its_site_Å": 0.17, "largest_move_of_a_host_atom_Å": 0.31, "the_cell's_moment_μB": 0, "highest_filled_orbital": {"eV": -0.3, "percent_on_the_guest": 6}, "lowest_empty_orbital": {"eV": 0.85, "percent_on_the_guest": 26}}, "0": {"nearest_atoms_Å": {"P": [2.34, 2.34, 2.35, 2.35]}, "guest_off_its_site_Å": 0.12, "largest_move_of_a_host_atom_Å": 0.29, "the_cell's_moment_μB": 1, "moment_on_the_guest_μB": 0.36, "highest_filled_orbital": {"eV": 0.21, "percent_on_the_guest": 22}, "lowest_empty_orbital": {"eV": 0.98, "percent_on_the_guest": 25}}, "-1": {"nearest_atoms_Å": {"P": [2.32, 2.32, 2.37, 2.37]}, "guest_off_its_site_Å": 0.03, "largest_move_of_a_host_atom_Å": 0.3, "the_cell's_moment_μB": 0, "highest_filled_orbital": {"eV": 0.39, "percent_on_the_guest": 26}, "lowest_empty_orbital": {"eV": 1.34, "percent_on_the_guest": 29}}, "-2": {"nearest_atoms_Å": {"P": [2.34, 2.34, 2.35, 2.35]}, "guest_off_its_site_Å": 0.03, "largest_move_of_a_host_atom_Å": 0.24, "the_cell's_moment_μB": 1, "moment_on_the_guest_μB": 0.4, "highest_filled_orbital": {"eV": 0.74, "percent_on_the_guest": 25}, "lowest_empty_orbital": {"eV": 1.78, "percent_on_the_guest": 34}}}}, "DD-RSH-CAM": {"moments_and_shares": "Hirshfeld's and Voronoi's, in our DFT code", "nearest_atoms_of_the_replaced_atom_Å": {"P": [2.54, 2.55, 2.55, 2.55]}, "by_charge": {"+1": {"nearest_atoms_Å": {"P": [2.31, 2.32, 2.34, 2.34]}, "guest_off_its_site_Å": 0.18, "largest_move_of_a_host_atom_Å": 0.32, "the_cell's_moment_μB": 0, "highest_filled_orbital": {"eV": -0.29, "percent_on_the_guest": 4}, "lowest_empty_orbital": {"eV": 0.98, "percent_on_the_guest": 24}}, "0": {"nearest_atoms_Å": {"P": [2.34, 2.34, 2.35, 2.35]}, "guest_off_its_site_Å": 0.11, "largest_move_of_a_host_atom_Å": 0.29, "the_cell's_moment_μB": 1, "moment_on_the_guest_μB": 0.37, "highest_filled_orbital": {"eV": 0.19, "percent_on_the_guest": 20}, "lowest_empty_orbital": {"eV": 1.09, "percent_on_the_guest": 24}}, "-1": {"nearest_atoms_Å": {"P": [2.31, 2.31, 2.37, 2.37]}, "guest_off_its_site_Å": 0.02, "largest_move_of_a_host_atom_Å": 0.3, "the_cell's_moment_μB": 0, "highest_filled_orbital": {"eV": 0.36, "percent_on_the_guest": 23}, "lowest_empty_orbital": {"eV": 1.47, "percent_on_the_guest": 28}}, "-2": {"nearest_atoms_Å": {"P": [2.34, 2.34, 2.34, 2.35]}, "guest_off_its_site_Å": 0.03, "largest_move_of_a_host_atom_Å": 0.24, "the_cell's_moment_μB": 1, "moment_on_the_guest_μB": 0.41, "highest_filled_orbital": {"eV": 0.7, "percent_on_the_guest": 23}, "lowest_empty_orbital": {"eV": 1.93, "percent_on_the_guest": 33}}}}}, "structure": {"host": {"relaxed_in": "r²SCAN+rVV10", "relaxed_by": "our DFT code", "cell": {"a": 5.886}, "sites": [["In", "4a", 0, 0, 0], ["P", "4c", 0.25, 0.25, 0.25]], "starting_structure": "a measured one from the Crystallography Open Database"}, "defect_in_r²SCAN+rVV10": {"supercell_vectors_Å": [[-8.829, 0.0, 8.829], [0.0, 8.829, 8.829], [-8.829, 8.829, 0.0]], "the_16_nearest_atoms_from_the_guest_by_charge_Å": {"+2, not settled": [["P", 1.37, 1.27, 1.38], ["P", -1.37, 1.28, -1.39], ["P", 1.36, -1.32, -1.37], ["P", -1.35, -1.32, 1.37], ["In", -2.93, -2.89, -0.03], ["In", 2.93, -2.9, 0.02], ["In", 2.93, 2.9, -0.03], ["In", -2.94, 2.91, 0.01], ["In", -0.03, -2.9, -2.95], ["In", 0.02, -2.9, 2.95], ["In", -0.03, 2.91, 2.95], ["In", 0.01, 2.91, -2.96], ["In", -2.95, 0.06, 2.96], ["In", 2.95, 0.06, -2.97], ["In", 2.96, -0.03, 2.97], ["In", -2.96, -0.02, -2.98]], "+1": [["P", 1.45, 1.07, 1.46], ["P", -1.44, 1.1, -1.45], ["P", 1.33, -1.41, -1.33], ["P", -1.32, -1.41, 1.34], ["In", 2.93, 2.74, 0.02], ["In", 0.02, 2.74, 2.94], ["In", -2.94, 2.75, -0.03], ["In", -0.03, 2.75, -2.95], ["In", -2.94, -0.06, 2.94], ["In", 2.93, -0.06, -2.94], ["In", -2.92, -2.98, -0.02], ["In", 2.92, -2.98, 0.02], ["In", -0.02, -2.98, -2.93], ["In", 0.01, -2.99, 2.92], ["In", -3.0, -0.15, -3.01], ["In", 3.01, -0.17, 3.01]], "0": [["P", 1.41, 1.2, 1.43], ["P", -1.4, 1.22, -1.42], ["P", -1.27, -1.45, 1.33], ["P", 1.3, -1.45, -1.3], ["In", -2.91, 2.83, -0.04], ["In", 2.92, 2.82, 0.04], ["In", 0.04, 2.82, 2.93], ["In", -0.04, 2.83, -2.93], ["In", -2.87, -0.06, 2.9], ["In", 2.89, -0.06, -2.89], ["In", -2.88, -2.98, -0.01], ["In", 2.91, -2.99, 0.02], ["In", -0.01, -2.99, -2.91], ["In", -2.94, -0.07, -2.96], ["In", 0.02, -2.99, 2.93], ["In", 2.96, -0.07, 2.97]], "-1, not settled": [["P", 1.22, -1.47, -1.3], ["P", -1.26, -1.47, 1.27], ["P", 1.34, 1.35, 1.38], ["P", -1.36, 1.33, -1.38], ["In", 2.8, -0.03, -2.85], ["In", -2.84, -0.03, 2.82], ["In", 2.87, 0.04, 2.9], ["In", 2.87, 2.93, 0.05], ["In", -2.9, 0.04, -2.92], ["In", -2.9, 2.92, -0.08], ["In", 2.86, -2.96, -0.02], ["In", 0.04, 2.94, 2.9], ["In", -0.08, 2.93, -2.92], ["In", -2.89, -2.96, -0.02], ["In", -0.01, -2.98, 2.9], ["In", -0.03, -2.97, -2.93]], "-2": [["P", -1.35, 1.33, -1.35], ["P", 1.34, 1.34, 1.36], ["P", 1.3, -1.42, -1.32], ["P", -1.32, -1.41, 1.31], ["In", 2.85, -0.06, -2.87], ["In", -2.87, -0.06, 2.86], ["In", 2.87, 0.06, 2.89], ["In", 2.88, 2.9, 0.06], ["In", -2.89, 0.05, -2.89], ["In", -0.08, 2.89, -2.89], ["In", -2.9, 2.89, -0.07], ["In", 0.05, 2.9, 2.89], ["In", 2.88, -2.93, -0.05], ["In", -0.05, -2.93, 2.89], ["In", -2.9, -2.93, 0.03], ["In", 0.03, -2.94, -2.9]]}}}, "notes": {"on all the methods": ["Charges from +3 to −3 were calculated, in a supercell of 54 atoms whose images lie 12.5 Å apart. There, at one mean-value k-point, away from Γ, VASP relaxed 67 defect structures with PBEsol, and then, with r²SCAN+rVV10, the best at each charge that the defect held. A relaxation stops, often at its first step in the second functional, once it is predicted to gain under 4 meV more in the first or 8 meV in the second (16 after its first step), and that gain is counted. One that runs out of steps may have up to 50 meV left. The size correction (after Kumagai and Oba) uses a static permittivity of 12.5. Of the structures in PBEsol, 36 began from random distortions, at charges of +2, +1, 0, −1 and −2. Where PBEsol left other forms near the best there, the lowest few were relaxed in r²SCAN+rVV10 too. That stage found no clearly lower state that is counted.", "Only the nearest neighbours are listed, so longer bonds may be left out.", "Every value leaves out spin–orbit coupling, which in r²SCAN+rVV10 narrows the host's gap by 0.03 eV (3%). It is strong in the 5d shell of Pt, so any level or spin that involves that shell is less sure.", "The host was relaxed with its symmetry kept. On a coarser k-mesh that both codes took, VASP's gap with the supercell's PAW files differs from our DFT code's in HSE06 by −0.004 eV (−0.2%), and in DD-RSH-CAM by −0.016 eV (−1.1%).", "DD-RSH-CAM's share of exact exchange comes from the electronic permittivity in r²SCAN, and wasn't made self-consistent. Fitted to the screening in the random-phase approximation on r²SCAN's bands, its inverse range is 1.20 Å⁻¹.", "The search can still miss a lower structure. In 91 settled defects of a random sample, twelve further random starting structures at each charge that they held lowered the least energy at some Fermi level by over 0.1 eV in 11, in r²SCAN's first supercell. The median of those falls was 0.4 eV (17% of the gap), and the largest 1.9 eV. Counting unstable charges too, 27 of 424 states fell by over 0.1 eV. This record's values include no such further random structures.", "To scale any error here, 0.1 eV is 7.1% of this crystal's gap in HSE06. The tests and other runs of ours that the methods' notes cite mostly used earlier builds of the programs."], "on r²SCAN+rVV10": ["Aligned by the mean electrostatic potential, HSE06's valence-band top lies 0.24 eV below r²SCAN+rVV10's, and its conduction-band bottom 0.12 eV above r²SCAN+rVV10's, whose gap is 1.06 eV with the supercell's settings. Unless it is said below, a deep level stays put while those edges move, so its depth changes by that edge's shift.", "With r²SCAN+rVV10, VASP also relaxed the states that are stable or nearly so in a larger supercell, of 128 atoms whose images lie 16.6 Å apart, and corrected them likewise. That changed their energies by +0.04 eV at +2, +0.28 eV at +1, +0.25 eV at 0, +0.24 eV at −1 and +0.19 eV at −2. In that cell they and the perfect crystal were last relaxed with four k-points in place of one, which by itself changed their energies by up to 0.14 eV. The results include those changes, while the structures and the relaxation that follows a capture are the first cell's. Any other charge takes the change of the nearest one that was repeated. Counting from the valence-band top, the first cell alone gave (+1/0) at 0.49 eV; (0/−1) at 0.88 eV; (−1/−2) at 1.38 eV. Not all of that is settled. A still larger cell might move (+2/+1) and the formation energy by up to as much again, either way.", "It isn't clear whether one of its orbitals shifts with a band edge from r²SCAN to HSE06, which leaves its level (+2/+1) unsettled.", "At a charge of +1, it has 4 P at 2.31 to 2.35 Å, where In had 4 P at 2.55 Å. At a charge of 0, with one unpaired electron and 46% of the atoms' spin on one Pt, it has 4 P at 2.34 Å, where In had 4 P at 2.55 Å. At a charge of +2, with one unpaired electron and 40% of the atoms' spin on one Pt, it has 4 P at 2.33 Å, where In had 4 P at 2.55 Å. At a charge of −1, it has 4 P at 2.32 to 2.35 Å, where In had 4 P at 2.55 Å. At a charge of −2, with one unpaired electron and 48% of the atoms' spin on one Pt, it has 4 P at 2.34 Å, where In had 4 P at 2.55 Å.", "At a charge of −1 the defect can capture a hole from the valence-band top, which frees 0.87 eV. The atoms then move, by 3.4 amu^½ Å in mass-weighted distance, and give 0.16 eV to phonons, so the emission peaks at 0.72 eV. Of that relaxation, 0.04 eV is the correction for the cell's size, mostly for the ions' polarisation beyond it. The motion and its forces are only those within the cell. By the forces that set off that motion, the phonons' mean energy is 21 meV, and so the Huang–Rhys factor is 7.4. That makes the band 0.14 eV wide at half its height in the cold, and 0.22 eV at 300 K. The two states' parabolas cross 0.82 eV up, which is the classical barrier to capture without light. Any error in HSE06's gap passes into these energies. Stiff modes rule the phonons' mean energy, so the Huang–Rhys factor is a lower bound. This isn't the light of a transition within Pt's own d or f shells, which wasn't calculated. In our tests of an earlier version of this method in GaN, emission peaks were 0.15 to 0.9 eV too low, or 4 to 26% of its gap.", "Where Pt has a partly filled d or f shell, its levels are less sure, since r²SCAN misplaces such a shell. The spin isn't settled, since in the first supercell, with two unpaired electrons the charge of −1 lies only about 0.01 eV higher than with none. That near the conduction-band bottom, and at so high a charge, (−1/−2) may not lie in the gap at all, given the error of the correction for the cell's size.", "The energy at a charge of +2 turns on whether one of its orbitals shifts with a band edge from r²SCAN to HSE06, so neither that nor its levels are settled. Whether a charge more positive than +1 is stable isn't known, since that turns on an energy that this method can't give.", "These numbers aren't settled, and are only for information. With the Fermi level at the valence-band top, the formation energy came out at 3.85 eV at a charge of +3 and 2.50 eV at +2. Counted from the valence-band top, the runs put the level (+2/+1) at 0.08 eV.", "At a charge of −3, where it isn't stable, the last carriers may be the band's own, which only so small a cell holds near the defect. The level (−1/−2) lies inside r²SCAN's own conduction band, and would leave the gap if it moved with that edge to HSE06's.", "The chemical potentials rest on energies at 0 K in r²SCAN+rVV10, by our DFT code, of the elements, the host and any competing phases, each relaxed within its symmetry and searched for lower magnetic states in small cells. Those phases were picked from lists of known and predicted crystals by earlier calculations and learned potentials' estimates, so one may have been missed. Unmeasured cells that seem to be only the host with a little of the guest weren't counted."], "on HSE06": ["Our DFT code then relaxed the perfect cell and ten of the defect's structures in HSE06, on the same lattice but without dispersion forces. The perfect cell's atoms hardly moved. The valence-band top is the perfect cell's highest level, moved by HSE06's step from its k-point to the true top, and the gap of 1.4 eV is HSE06's by our DFT code.", "At each structure's end our DFT code searched for a lower electronic state, with the net spin free. The atoms were held in that search, so it can miss a state that is lower only once they have moved. For the states that count it found none more than 0.03 eV lower.", "With r²SCAN+rVV10, VASP also relaxed the states that are stable or nearly so in a larger supercell, of 128 atoms whose images lie 16.6 Å apart, and corrected them likewise. That changed their energies by +0.04 eV at +2, +0.28 eV at +1, +0.25 eV at 0, +0.24 eV at −1 and +0.19 eV at −2. In that cell they and the perfect crystal were last relaxed with four k-points in place of one, which by itself changed their energies by up to 0.14 eV. HSE06 wasn't run in that cell, and its energies at those charges are given the same changes. A still larger cell might move a level by up to as much again, either way. Any other charge takes the change of the nearest one that was repeated.", "As the Fermi level rises through the gap, the defect's charge goes from +1 to 0, then −1, then −2. (+1/0) lies 0.38 eV above the valence-band top and 1.04 eV below the conduction-band bottom. (0/−1) lies 0.79 eV above the valence-band top and 0.62 eV below the conduction-band bottom. (−1/−2) lies 1.32 eV above the valence-band top and 0.10 eV below the conduction-band bottom.", "Counting from the valence-band top, the study from r²SCAN+rVV10's energies, in the same gap, has (+2/+1) at 0.08 eV; (+1/0) at 0.46 eV; (0/−1) at 0.87 eV; (−1/−2) at 1.34 eV. Not all of that study's levels are settled.", "At a charge of +1, it has 4 P at 2.32 to 2.35 Å, where In had 4 P at 2.55 Å. At a charge of 0, with one unpaired electron and 35% of the atoms' spin on one Pt, it has 4 P at 2.35 Å, where In had 4 P at 2.55 Å. At a charge of −1, it has 4 P at 2.32 to 2.37 Å, where In had 4 P at 2.55 Å. At a charge of −2, with one unpaired electron and 40% of the atoms' spin on one Pt, it has 4 P at 2.35 Å, where In had 4 P at 2.55 Å.", "The defect's own relaxation in HSE06 gained 0.02 eV at +3, 0.01 eV at +2, 0.01 eV at +1, 0.01 eV at 0, 0.01 eV at −1, 0.01 eV at −2 and 0.01 eV at −3.", "At a charge of −1 the defect can capture a hole from the valence-band top, which frees 0.79 eV. The atoms then move, by 3.4 amu^½ Å in mass-weighted distance, and give 0.18 eV to phonons, so the emission peaks at 0.61 eV. Of that relaxation, 0.04 eV is the correction for the cell's size, mostly for the ions' polarisation beyond it. The motion and its forces are only those within the cell. By the forces that set off that motion, the phonons' mean energy is 22 meV, and so the Huang–Rhys factor is 8.0. That makes the band 0.15 eV wide at half its height in the cold, and 0.23 eV at 300 K. The two states' parabolas cross 0.52 eV up, which is the classical barrier to capture without light. Any error in HSE06's gap passes into these energies. Stiff modes rule the phonons' mean energy, so the Huang–Rhys factor is a lower bound. This isn't the light of a transition within Pt's own d or f shells, which wasn't calculated. This hybrid's light, as it's calculated here, wasn't checked against measurement.", "Where Pt has a partly filled d or f shell, its levels are less sure, since its starting structures and spins come from semilocal functionals, and a hybrid too can misplace such a shell. That near the conduction-band bottom, and at so high a charge, (−1/−2) may not lie in the gap at all, given the error of the correction for the cell's size."], "on DD-RSH-CAM": ["Our DFT code then relaxed the perfect cell and ten of the defect's structures in DD-RSH-CAM, on the same lattice but without dispersion forces. The perfect cell's atoms hardly moved. The valence-band top is the perfect cell's highest level, moved by DD-RSH-CAM's step from its k-point to the true top, and the gap of 1.5 eV is DD-RSH-CAM's by our DFT code. DD-RSH-CAM's share of exact exchange falls from 100% at short range to 10% at long range, which is the inverse of the crystal's electronic permittivity, and is half way between at 0.4 Å.", "At each structure's end our DFT code searched for a lower electronic state, with the net spin free. The atoms were held in that search, so it can miss a state that is lower only once they have moved. For the states that count it found none more than 0.03 eV lower.", "With r²SCAN+rVV10, VASP also relaxed the states that are stable or nearly so in a larger supercell, of 128 atoms whose images lie 16.6 Å apart, and corrected them likewise. That changed their energies by +0.04 eV at +2, +0.28 eV at +1, +0.25 eV at 0, +0.24 eV at −1 and +0.19 eV at −2. In that cell they and the perfect crystal were last relaxed with four k-points in place of one, which by itself changed their energies by up to 0.14 eV. DD-RSH-CAM wasn't run in that cell, and its energies at those charges are given the same changes. A still larger cell might move a level by up to as much again, either way. Any other charge takes the change of the nearest one that was repeated.", "As the Fermi level rises through the gap, the defect's charge goes from +1 to 0, then −1, then −2. (+1/0) lies 0.43 eV above the valence-band top and 1.02 eV below the conduction-band bottom. (0/−1) lies 0.84 eV above the valence-band top and 0.61 eV below the conduction-band bottom. (−1/−2) lies 1.36 eV above the valence-band top and 0.09 eV below the conduction-band bottom.", "Counting from the valence-band top, the study from r²SCAN+rVV10's energies, in HSE06's gap of 1.4 eV, has (+2/+1) at 0.08 eV; (+1/0) at 0.46 eV; (0/−1) at 0.87 eV; (−1/−2) at 1.34 eV. That puts (+2/+1) 1.34 eV, (+1/0) 0.96 eV, (0/−1) 0.54 eV and (−1/−2) 0.08 eV below HSE06's conduction-band bottom. Not all of that study's levels are settled.", "At a charge of +1, it has 4 P at 2.31 to 2.34 Å, where In had 4 P at 2.55 Å. At a charge of 0, with one unpaired electron and 36% of the atoms' spin on one Pt, it has 4 P at 2.34 Å, where In had 4 P at 2.55 Å. At a charge of −1, it has 4 P at 2.31 to 2.37 Å, where In had 4 P at 2.55 Å. At a charge of −2, with one unpaired electron and 41% of the atoms' spin on one Pt, it has 4 P at 2.34 Å, where In had 4 P at 2.55 Å.", "The defect's own relaxation in DD-RSH-CAM gained 0.01 eV at +3, 0.01 eV at +2, 0.01 eV at +1, 0.01 eV at 0, 0.01 eV at −1, 0.01 eV at −2 and 0.01 eV at −3.", "At a charge of −1 the defect can capture a hole from the valence-band top, which frees 0.84 eV. The atoms then move, by 3.6 amu^½ Å in mass-weighted distance, and give 0.18 eV to phonons, so the emission peaks at 0.66 eV. Of that relaxation, 0.04 eV is the correction for the cell's size, mostly for the ions' polarisation beyond it. The motion and its forces are only those within the cell. By the forces that set off that motion, the phonons' mean energy is 22 meV, and so the Huang–Rhys factor is 8.3. That makes the band 0.15 eV wide at half its height in the cold, and 0.24 eV at 300 K. The two states' parabolas cross 0.59 eV up, which is the classical barrier to capture without light. Any error in DD-RSH-CAM's gap passes into these energies. Stiff modes rule the phonons' mean energy, so the Huang–Rhys factor is a lower bound. This isn't the light of a transition within Pt's own d or f shells, which wasn't calculated. This hybrid's light, as it's calculated here, wasn't checked against measurement.", "Where Pt has a partly filled d or f shell, its levels are less sure, since its starting structures and spins come from semilocal functionals, and a hybrid too can misplace such a shell. That near the conduction-band bottom, and at so high a charge, (−1/−2) may not lie in the gap at all, given the error of the correction for the cell's size."]}, "run_times": ["HSE06 single point, with a search for lower states, in our DFT code, 2 runs (54 atoms): 14 to 17 s each on one H200.", "HSE06 relaxation, with a search for lower states, in our DFT code, 11 runs (54 atoms): 12 to 73 s each on one H200.", "HSE06 band edges of the host in our DFT code (2 atoms): 4 s on 16 vCPUs (AMD EPYC).", "DD-RSH-CAM single point, with a search for lower states, in our DFT code, 2 runs (54 atoms): 22 to 26 s each on one H200.", "DD-RSH-CAM relaxation, with a search for lower states, in our DFT code, 11 runs (54 atoms): 10 to 47 s each on one H200.", "DD-RSH-CAM band edges of the host in our DFT code (2 atoms): 5 s on 16 vCPUs (AMD EPYC).", "HSE06 single point of a reference in our DFT code, 2 runs (1 atoms): 9 to 15 s each on 8 vCPUs (AMD EPYC).", "r²SCAN+rVV10 single point, with a search for lower states, in our DFT code, 6 runs (54 atoms): 71 to 118 s each on 8 vCPUs (AMD EPYC, Intel Xeon).", "r²SCAN+rVV10 single point of a reference in our DFT code, 2 runs (1 atoms): 4 s each on 8 vCPUs (AMD EPYC).", "G₀W₀ of the host in our DFT code (2 atoms): 6 s on 16 vCPUs (AMD EPYC).", "G₀W₀ of a doped supercell in our DFT code, 2 runs (54 atoms): 91 to 97 s each on 16 vCPUs (AMD EPYC)."]}